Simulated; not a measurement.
{"formula": "K2TlRuCl6", "space_group": "P-1", "property": "electric field gradients and quadrupole couplings", "method": {"name": "r²SCAN+rVV10", "program": "dft", "known_error": "In our tests on 74 crystals, none a known magnet or with a U, 83 quadrupole couplings lay typically 10% from the measured ones, but small ones can be far off, and in four salts with nearly degenerate d orbitals Fe's Mössbauer splittings were mostly 1.6 to 3 times too large."}, "notes": ["The gradients are for atoms at rest. Vzz is the tensor's principal value of largest size. A coupling is the size of eQVzz/h, for the isotope's tabulated quadrupole moment Q (Stone, IAEA, INDC(NDS)-0833, 2021). A site's number counts its element's sites in the structure's order.", "Spin–orbit coupling is left out, which can move the gradients at and beside Tl. In our tests it moved some heavy elements' by next to nothing, and Bi's in Bi₂Se₃ by over half.", "We haven't compared a gradient at Tl with measurement, so the known error doesn't cover it.", "The gradients are those of the magnetic state, whose order, uneven filling of the orbitals or slight distortion can give a site a gradient or an asymmetry that the structure's symmetry forbids. Where it makes a site's atoms differ, the largest is given. An NQR line leaves out the hyperfine field of that order, which would split it.", "The remaining notes are on the crystal's structure and ground state.", "Without a U, the gap in r²SCAN+rVV10 of a compound with moments on an open d shell can be several times too narrow.", "The magnetic orders were compared without spin–orbit coupling, which is strong on Ru, and can change which is lowest.", "r²SCAN+rVV10 can choose the wrong magnetic order, or give one to a crystal that really has none."], "caution": "Some of these results are doubtful; see the notes after them.", "values": {"sites": {"K": {"Vzz_1e21_V_per_m2": 0.68, "asymmetry": 0.52, "isotope": "39K", "quadrupole_coupling_size_MHz": 0.996, "highest_NQR_line_MHz": 0.52}, "Tl": {"Vzz_1e21_V_per_m2": 6.42, "asymmetry": 0.82}, "Ru": {"Vzz_1e21_V_per_m2": -20.8, "asymmetry": 0.2, "isotope": "101Ru", "quadrupole_coupling_size_MHz": 232, "highest_NQR_line_MHz": 68.9}, "Cl1": {"Vzz_1e21_V_per_m2": 14.7, "asymmetry": 0.27, "Vzz_axis": "towards a neighbouring Ru", "isotope": "35Cl", "quadrupole_coupling_size_MHz": 29.1, "highest_NQR_line_MHz": 14.7}, "Cl2": {"Vzz_1e21_V_per_m2": 15.0, "asymmetry": 0.07, "Vzz_axis": "towards a neighbouring Ru", "isotope": "35Cl", "quadrupole_coupling_size_MHz": 29.7, "highest_NQR_line_MHz": 14.9}, "Cl3": {"Vzz_1e21_V_per_m2": 15.4, "asymmetry": 0.16, "Vzz_axis": "towards a neighbouring Ru", "isotope": "35Cl", "quadrupole_coupling_size_MHz": 30.5, "highest_NQR_line_MHz": 15.3}}}, "structure": {"cell": {"a": 6.794, "b": 7.039, "c": 7.55, "alpha": 63.88, "beta": 63.53, "gamma": 64.48}, "sites": [["K", "2i", 0.2664, 0.2269, 0.2732], ["Tl", "1a", 0, 0, 0], ["Ru", "1h", 0.5, 0.5, 0.5], ["Cl", "2i", 0.1774, 0.372, 0.6518], ["Cl", "2i", 0.2758, 0.7941, 0.6526], ["Cl", "2i", 0.3922, 0.7276, 0.1947]], "relaxed_in": "r²SCAN+rVV10", "starting_structure": "a calculated one from the Alexandria database"}, "ground_state": {"method": "r²SCAN+rVV10", "program": "dft", "energy_above_hull_meV_per_atom": 47, "magnetic_order": "antiferromagnetic"}, "notes_on_the_results": {"notes": ["By Löwdin's projections, Cl1's p orbital along the axis of Vzz holds 1.64 electrons, and the two across it 1.91 each on average; Cl2's p orbital along the axis of Vzz holds 1.65 electrons, and the two across it 1.94 each on average; Cl3's p orbital along the axis of Vzz holds 1.64 electrons, and the two across it 1.93 each on average. These counts move charge from anions to cations, so they compare only between sites with like neighbours, and to about 0.03 electron. In our tests such counts followed large changes of a gradient, but not always those of about 10%.", "Where the asymmetry is near 1, Vzz's sign and axis say little.", "The remaining notes are on the crystal's structure and ground state.", "The crystal's relaxation began in space group R-3 with 10 atoms in the primitive cell, and didn't keep that symmetry."]}, "run_times": {"this_property": ["r²SCAN+rVV10 single point with electric field gradients (20 atoms, 108 k-points, spin-polarised): 72 s on 16 vCPUs (Intel Xeon).", "r²SCAN+rVV10 single point (20 atoms, 108 k-points, spin-polarised): 2.2 min on 16 vCPUs (Intel Xeon).", "Together these used 54 vCPU-minutes."]}}